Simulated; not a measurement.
{"formula": "Fe3(AsO4)2(O2)4", "space_group": "P1", "property": "orbital make-up of the electronic states", "method": {"name": "r²SCAN+U (U = 2.5 eV on Fe), with Löwdin's projections of the states", "program": "our DFT code", "known_error": "In our tests on eleven compounds of Cr to Ni, VASP's U, which acts on other orbitals than our DFT code's, gave the d states 1 to 9 points more of the valence edge, in one made the lowest empty state another band's, and moved the d states' centre up by up to 0.4 eV and the anion's p down by up to 0.6 in the five where those were compared, while another choice of orbitals often changes a share by 10 to 60% of itself."}, "notes": ["Our DFT code projects the states on free atoms' orbitals, made orthogonal by Löwdin's method, and our own script averages over energy, so counts and shares are approximate.", "A shell's centre is the mean energy of the middle 80% of its filled states, over all its element's atoms, and its marks are the means around their 10% and 90% points. Its count includes its share of the bonds, so a formally empty shell has one too.", "What a shell has below the lowest energy that is counted, as in the 2s bands of N, O and F, is left out, so its count can be short.", "Energies are from the valence-band top, and states are counted down to −12 eV, or −17 for As 4s. A shell may have gaps between its marks, so its centre is a mean and needn't be a level. Weight in a distant band can pull a mark far out, and the centre too.", "The U lowers the filled states of the shell that it acts on and raises the empty ones, so these figures depend on its size.", "The shares of the highest filled and the lowest empty state are means over any states that are degenerate with them. Those within 0.3 eV can differ, since a flatter band nearby can outweigh that state.", "The rest of the states lies in shells that aren't named, such as most elements' outer s, or in no orbital, as between the atoms. Most metals' empty p shells aren't projected on, so their neighbours' counts and shares take in part of that weight.", "The remaining notes are on the crystal's structure and ground state.", "In our tests on oxides, the gap in r²SCAN with a U missed measured ones by 0.5 eV on average, and was about as often too wide as too narrow.", "r²SCAN+U can choose the wrong magnetic order, or give one to a crystal that really has none."], "caution": "The crystal's structure or ground state is in some doubt; see the notes after the results.", "values": {"filled_shells": {"Fe 3d": {"electrons_per_atom": 5.7, "centre_eV": -5.16, "lower_mark_eV": -7.2, "upper_mark_eV": -1.2}, "As 4s": {"electrons_per_atom": 0.5, "centre_eV": -8.96, "lower_mark_eV": -9.5, "upper_mark_eV": -6.1}, "As 4p": {"electrons_per_atom": 1.1, "centre_eV": -4.97, "lower_mark_eV": -6.8, "upper_mark_eV": -2.4}, "O 2p": {"electrons_per_atom": 4.5, "centre_eV": -3.48, "lower_mark_eV": -7.2, "upper_mark_eV": -0.6}}, "shares_within_0.3_eV_of_the_valence_band_top_percent": {"O 2p": 86, "Fe 3d": 12, "the rest": 2}, "shares_within_0.3_eV_of_the_conduction_band_bottom_percent": {"O 2p": 90, "Fe 3d": 8, "the rest": 1}, "shares_of_the_highest_filled_state_percent": {"O 2p": 84, "Fe 3d": 14, "the rest": 2}, "shares_of_the_lowest_empty_state_percent": {"O 2p": 89, "Fe 3d": 9, "the rest": 1}, "other_spins_edge_below_the_valence_band_top_eV": 0.03, "other_spins_edge_above_the_conduction_band_bottom_eV": 0.11, "top_and_bottom_have_opposite_spins": true}, "structure": {"cell": {"a": 4.722, "b": 7.942, "c": 8.072, "alpha": 81.39, "beta": 77.02, "gamma": 75.25}, "sites": [["Fe", "1a", 0, 0, 0], ["Fe", "1a", 0.2308, 0.6983, 0.7794], ["Fe", "1a", 0.6876, 0.3499, 0.3894], ["As", "1a", 0.5762, 0.0094, 0.7068], ["As", "1a", 0.6542, 0.689, 0.0718], ["O", "1a", 0.0082, 0.4204, 0.4772], ["O", "1a", 0.0719, 0.7968, 0.43], ["O", "1a", 0.1551, 0.325, 0.3554], ["O", "1a", 0.1662, 0.914, 0.3408], ["O", "1a", 0.3072, 0.1093, 0.8597], ["O", "1a", 0.3305, 0.7623, 0.9924], ["O", "1a", 0.4133, 0.5063, 0.6133], ["O", "1a", 0.5024, 0.8354, 0.6437], ["O", "1a", 0.5312, 0.4589, 0.7499], ["O", "1a", 0.5759, 0.549, 0.2426], ["O", "1a", 0.648, 0.1487, 0.5347], ["O", "1a", 0.6874, 0.2359, 0.0393], ["O", "1a", 0.731, 0.8618, 0.1357], ["O", "1a", 0.832, 0.1918, 0.1663], ["O", "1a", 0.9003, 0.9371, 0.7865], ["O", "1a", 0.9218, 0.5893, 0.9184]], "relaxed_in": "r²SCAN+U (U = 2.5 eV on Fe)", "starting_structure": "a calculated one from the Alexandria database"}, "ground_state": {"method": "r²SCAN+U", "program": "our DFT code", "energy_above_hull_meV_per_atom": 139, "magnetic_order": "ferrimagnetic", "kind_of_order_is_decided_in_this_method": false}, "notes_on_the_results": {"notes": ["The remaining notes are on the crystal's structure and ground state.", "The crystal's relaxation began in space group P-1 with 21 atoms in the primitive cell, and didn't keep that symmetry.", "The crystal holds O₂ or O₃ units that are hardly reduced. They gain from oxygen's fitted energy without having reacted, so it looks more stable than it is.", "The magnetic order is undecided, since the order that was lowest in rougher runs has no final run on this structure.", "The pattern of the opposed spins is in doubt, since the order that was lowest in rougher runs seems to lack a change of structure by which the ground state gained."]}, "run_times": {"this_property": ["Our DFT code, r²SCAN+U single point with density of states (21 atoms, 96 k-points, 728-point k-mesh for the density of states, spin-polarised): 7.3 min on 16 vCPUs (Intel Xeon)."]}}